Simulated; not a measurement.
{"formula": "Fe3C", "space_group": "Pnma", "property": "the thermal expansion, the Grüneisen parameter, and the volume and bulk modulus when warm", "method": {"name": "quasi-harmonic phonons, starting from the crystal as relaxed in r²SCAN", "program": "The DFT code; the learned potential PET-OMat", "settings": {"functional": "r2SCAN", "axes": false}, "run_in": "r²SCAN", "in_general": "Phonons at a few wavevectors are calculated with the crystal pulled and pushed, after relaxing it in the chosen functional. Grüneisen's relation gives the expansion, at the volume of 0 K. Further anharmonicity and magnetic disorder are left out. For 50 simple crystals at 300 K, PBEsol and r²SCAN were typically 5–10% off measurement, and one time in ten a quarter off (Adachi, 2009; Corruccini and Gniewek, 1961; others). The DFT code gives the forces and stresses. Our own scripts take the compliance and the phonons by finite differences, and sum over the modes. Learned potentials, on structures that they relaxed, usually guide the choice of wavevectors and swelling.", "caveats": ["Here the full approximation takes each frequency as a straight line in the strain. In our test on seven cubic crystals, a fifth to a third of its rise over the first-order value came from that simplification."]}, "caution": "Some of these results are doubtful; see the notes after them.", "values": {"mean_linear_thermal_expansion_at_300_K_by_r²SCAN_in_10⁻⁶/K": null, "mean_linear_thermal_expansion_from_300_to_1000_K_by_r²SCAN_in_10⁻⁶/K": null, "mean_Grüneisen_parameter_at_300_K_by_r²SCAN": null, "thermal_pressure_coefficient_at_300_K_by_r²SCAN_in_MPa/K": null, "Reuss_bulk_modulus_at_300_K_by_r²SCAN_in_GPa": null, "heat_capacity_at_constant_pressure_at_300_K_by_r²SCAN_in_J/(K·mol_of_atoms)": null, "volume_at_300_K_with_vibrations_by_r²SCAN_in_Å³_per_atom": null, "mean_linear_thermal_expansion_at_300_K_in_the_full_quasi-harmonic_approximation_by_r²SCAN_in_10⁻⁶/K": null, "share_of_the_positive_part_of_the_expansion_at_300_K_that_modes_with_a_negative_Grüneisen_parameter_cancel_by_r²SCAN_in_%": null}, "structure": {"cell": {"a": 5.172, "b": 6.531, "c": 4.558}, "sites": [["Fe", "4c", 0.0393, 0.25, 0.1654], ["Fe", "8d", 0.1749, 0.0618, 0.663], ["C", "4c", 0.3738, 0.25, 0.9385]], "relaxed_in": "r²SCAN", "starting_structure": "a measured one from the Crystallography Open Database"}, "notes_on_the_results": {"notes": ["Thermal expansion, quasi-harmonic to first order, in the DFT code with r²SCAN. The expansion isn't settled, since its modes vary too much over the zone: a set of wavevectors and a finer one give mean linear coefficients of 7.5 and 10.9 × 10⁻⁶/K. The numbers that follow may be far off, and aren't counted as results. The phonons are frozen waves at 4 special wavevectors, in supercells of up to 32 atoms, with the crystal pulled and pushed by up to 0.8%. As a check, a set that samples the zone more coarsely (one special wavevector, in a supercell of 32 atoms) gives a mean coefficient of 7.5 × 10⁻⁶/K and a mean Grüneisen parameter of 1.10. Both sets were chosen by the learned potential PET-OMat, which gives 15.4 × 10⁻⁶/K for the mean coefficient, on a structure that the potential relaxed and DFT didn't.", "At 300 K the mean linear coefficient is 10.9 × 10⁻⁶/K. The mean coefficient is 9.5 at 200 K, 11.6 at 400 K, 11.9 at 500 K, 12.2 at 700 K, 12.4 at 1000 K and 12.5 at 1300 K, and averages 12.0 from 300 to 1000 K. The modes and the stiffness are kept as at 0 K, so a real crystal's coefficient usually rises further when hot. At 100 K these wavevectors give 5.9, which may be far off, since they stand poorly for the lowest modes.", "At 300 K the coefficient is the mean Grüneisen parameter, 1.59, times the heat capacity, 3.73 J/(K cm³), over three times the bulk modulus, 181.1 GPa by Reuss's bound, all at the volume that zero-point motion gives at 0 K. The first two multiply to the thermal pressure coefficient, by which the pressure rises at fixed volume: 5.92 MPa/K. The full quasi-harmonic approximation, which lets the crystal soften as it swells, gives 12.9 × 10⁻⁶/K, which is no surer. Here the full approximation takes each frequency as a straight line in the strain. In our test on seven cubic crystals, a fifth to a third of its rise over the first-order value came from that simplification.", "The lowest third of the modes, at 144 cm⁻¹ on average and with 96% of their kinetic energy on Fe, have a Grüneisen parameter of 1.92, and add 4.8 × 10⁻⁶/K to the mean coefficient. For the middle third (233 cm⁻¹, 93% on Fe) those are 1.26 and 3.0, and for the highest (421 cm⁻¹, 65% on C) 1.66 and 3.1. In the coarser set of wavevectors the parameters differ from these by up to 1.22, and the frequencies by up to 3%. Modes with a negative Grüneisen parameter cancel 4% of what the rest adds. In the coarser set that share is 12%.", "Zero-point motion changes the static crystal's volume by +0.65%, and warming to 300 K by a further +0.64%, which makes 9.75 Å³ per atom. That takes the bulk modulus from the static crystal's 183.3 GPa to 179.0. The heat capacity at 300 K is 21.8 J/(K·mol of atoms) at constant volume, and 22.2 at constant pressure. Of each, 0.4 is the electrons'.", "The calculated modes' frequencies follow, in cm⁻¹ at the volume of 0 K, with each one's Grüneisen parameter under an even pressure in brackets. At q = (0, 1/2, 0), which stands for 25.0% of the zone: 2 × 21 (27), 2 × 93 (2.64), 2 × 134 (1.45), 2 × 147 (2.91), 2 × 162 (1.20), 2 × 168 (0.68), 2 × 170 (1.94), 2 × 183 (0.82), 2 × 188 (0.96), 2 × 199 (1.19), 2 × 217 (1.35), 2 × 220 (0.81), 2 × 235 (1.90), 2 × 253 (1.53), 2 × 263 (0.83), 2 × 265 (1.44), 2 × 287 (1.36), 2 × 319 (1.46), 2 × 340 (2.37), 2 × 381 (2.70), 2 × 447 (0.91), 2 × 490 (0.50), 2 × 538 (1.71), 2 × 569 (1.69). At q = (1/2, 1/2, 0), which stands for 25.0% of the zone: 4 × 103 (1.68), 4 × 123 (1.39), 4 × 171 (1.59), 4 × 182 (0.88), 4 × 205 (1.62), 4 × 216 (1.43), 4 × 236 (1.33), 4 × 272 (1.88), 4 × 297 (1.47), 4 × 362 (2.55), 4 × 468 (0.80), 4 × 557 (1.88). At q = (0, 1/2, 1/2), which stands for 25.0% of the zone: 2 × 97 (−3.31), 2 × 135 (1.20), 2 × 146 (0.81), 2 × 147 (2.18), 2 × 150 (1.75), 2 × 156 (0.49), 2 × 172 (1.39), 2 × 177 (1.18), 2 × 188 (−0.57), 2 × 198 (0.37), 2 × 220 (1.80), 2 × 223 (2.08), 2 × 251 (1.34), 2 × 252 (1.42), 2 × 257 (1.38), 2 × 271 (1.29), 2 × 292 (1.70), 2 × 304 (1.60), 2 × 332 (2.53), 2 × 389 (2.56), 2 × 468 (0.58), 2 × 473 (0.83), 2 × 551 (2.05), 2 × 554 (1.76). At q = (1/2, 1/2, 1/2), which stands for 25.0% of the zone: 4 × 115 (−0.52), 4 × 146 (1.92), 4 × 159 (0.08), 4 × 174 (1.09), 4 × 194 (−0.47), 4 × 231 (1.58), 4 × 246 (1.40), 4 × 276 (1.89), 4 × 298 (1.47), 4 × 362 (2.51), 4 × 468 (0.71), 4 × 562 (1.68). Here q is in the reciprocal axes of the conventional cell.", "In DFT the crystal is stable at the wavevectors that were calculated, near the volume that zero-point motion gives it, and hasn't been tested elsewhere. The electrons are smeared by 0.25 eV, which can hide an instability that comes from states near the Fermi level. The crystal is stable throughout the zone in the learned potential PET-OMat, on a structure that the potential relaxed and DFT didn't. Left out are defects, melting and other changes of phase, and any anharmonicity beyond the modes' shift with strain. The spins keep their order at 0 K, so what its loss does to the volume, which makes Invar and other magnets shrink, is left out too. In our test the first-order coefficient in plain r²SCAN was 15% too low for Ti, and 11% for Cu."], "on_the_method": {"caveats": ["The crystal is stable throughout the zone in the learned potential PET-OMat, on a structure that the potential relaxed and DFT didn't. Left out are defects, melting and other changes of phase, and any anharmonicity beyond the modes' shift with strain. The spins keep their order at 0 K, so what its loss does to the volume, which makes Invar and other magnets shrink, is left out too. In our test the first-order coefficient in plain r²SCAN was 15% too low for Ti, and 11% for Cu."]}}, "run_times": {"this_calculation": ["The learned potential PET-OMat, relaxation, and quasi-harmonic phonons in supercells (16-atom unit cell): 1.7 min on 4 vCPUs (AMD EPYC).", "r²SCAN single point, 86 runs (spin-polarised): from 20 s (16 atoms, 240 k-points) to 8.8 min (32 atoms, 96 k-points) on 16 vCPUs, summing to 4.6 h.", "Together these used 73 vCPU-hours."]}}